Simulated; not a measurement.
{"material": "amorphous SiO₂", "defect": "Ga in place of Si", "method": "These results are calculated by density functional theory, in the hybrid HSE06 unless a key names another functional. The film is modelled by 6 periodic cells, with no surface, which were chosen from 12 for a low energy, a wide gap and few dangling bonds. First the learned potential PET-MAD-S 1.6 quenched them from the melt at about 80 K/ps, with springs to keep hot anions from pairing. r²SCAN then aged each by keeping whichever of over 100 local disturbances lowered it, and r²SCAN+rVV10 relaxed it to zero stress. Plain r²SCAN then relaxed its atoms once more. Each site is a random Si atom of a cell. The film only relaxes about the defect, and isn't melted or annealed with it, so an impurity that was there during growth may be bonded otherwise. Our plane-wave PAW DFT code relaxed each charge at fixed volume and spin, first in r²SCAN (500 eV) from distorted starts and from the neighbouring charges' structures, and then in HSE06 (450 eV) from the best of those, at the k-point (¼, ¼, ¼), with Γ too for the band edges. Spin–orbit coupling and zero-point motion are left out. Charged cells have Kumagai and Oba's correction, and vertical levels that of Gake et al., both in our own code, with the film's dielectric constants from perturbation theory in r²SCAN, at Γ in one to three of its cells.", "known_error": "In our tests, mostly on vacancies, H and main-group guests in oxides and nitrides, a site's thermodynamic level in HSE06 moved by 0.05 eV in VASP at the same structures (root mean square), by 0.2 in a cell four times as large, and by 0.2 with 60% more starts, which moved a mean of six sites by 0.1. Most hardly moved, and a few by 1 eV or more. Those starts moved HSE06's vertical levels by 0.4 eV, and formation energies in both HSE06 and r²SCAN by 0.2, apart from two sites in Si₃N₄. Where we compared them, HSE06's gaps of such cells lay from about 1.5 eV under measured ones (SiO₂ and AlN) to about 1 over (Nb₂O₅), so whether a level near an edge is in a real film's gap isn't settled.", "check_against_measurements": "In HSE06, eleven vertical levels in amorphous oxides were 0.9 eV from measured absorption, photoemission and detrapping energies (root mean square), which misses our bar of 0.6, though an absorption also has the attraction that these leave out. The error in a change was 1.2 eV, against 2.1 for predicting none. HSE06's thermodynamic levels in two silicate glasses failed against redox potentials in melts: under 80% of pairs were in order, and changes were worse than predicting none. A melt compensates each charge and these cells don't, and the errors follow the defect's charge, by about 1 eV for each unit.", "warnings": ["Some of these results are doubtful; see the notes after them."], "definitions": "A level is the Fermi level at which two relaxed charges are equal in energy, whatever barrier lies between them. A vertical level keeps the atoms of its first charge, and has no attraction between electron and hole. Each method's edges are its own highest filled and lowest empty levels of the same cell with nothing added. They can be tail states, and they and the film's own traps can lie on the miscoordinated atoms that a fast quench leaves. U is the level at which a charge gains an electron less that at which it loses one. It is given only at sites where every carrier is on or beside the defect, and the spin on the Ga changes in both steps with no bond between anions made or broken, so its mean needn't be the difference of the mean levels. A carrier counts as spread if under about half of it lies in a sphere of 15 atoms' volume. So small a cell can't hold a shallow, hydrogen-like state. A state with no unpaired electron is spin-restricted. Each method has its own state of each charge, which is the lowest that it found, except that one with a spread carrier has to be 0.7 eV lower to count, and one with a carrier trapped elsewhere 0.5 eV. Charges that weren't tried can be lower, as the film itself can trap further carriers. A bond is any contact within 0.45 Å of the covalent radii's sum that no third atom bridges at over 80°. Formation energies have the Fermi level at the method's own valence edge, and exchange atoms with α-Ga and Si. They leave out what the glass itself gained, where undoing the defect shows a gain. If the Ga held all the change, its formal valence would be the charge plus 4. An atom's spin or share is that in its Voronoi cell.", "charges_tried": ["0", "−1", "−2"], "charges_left_out_as_too_large_for_the_cell": ["−3"], "site": "6 of 6", "place_angstrom": [7.88, 6.53, 5.71], "bonds_of_the_Si_that_was_there_in_r2scan": "O at 1.61, O at 1.62, O at 1.62, O at 1.64 Å", "the_host_cells_atoms_by_number_of_bonds_in_r2scan": {"O": {"2": 72}, "Si": {"4": 36}}, "structure_before_relaxing_made_from_the_r2scan_host": {"lattice_angstrom": [[11.895, -0.315, -0.535], [-0.315, 11.763, -0.245], [-0.535, -0.245, 11.568]], "positions_angstrom": {"O1": [7.01, 2.31, 7.44], "O2": [3.79, 7.68, 5.48], "O3": [6.27, 6.72, 5.61], "O4": [5.13, 6.77, 0.76], "O5": [3.93, 9.84, 2.13], "O6": [6.2, 2.15, 0.77], "O7": [4.77, 0.91, 2.58], "O8": [8.99, 0.63, 6.83], "O9": [10.83, 5.07, 5.82], "O10": [11.4, 1.51, 8.77], "O11": [4.18, 3.23, 3.4], "O12": [0.66, 2.2, 5.0], "O13": [10.05, 10.08, 6.47], "O14": [0.04, 6.63, 8.41], "O15": [2.13, 10.5, 0.28], "O16": [8.41, 5.44, 6.81], "O17": [2.08, 1.24, 6.97], "O18": [3.14, 10.77, 6.29], "O19": [2.69, 3.73, 0.5], "O20": [10.22, 3.77, 8.01], "O21": [8.09, 3.7, -0.16], "O22": [11.34, 9.87, 0.41], "O23": [8.19, 1.07, -0.55], "O24": [7.39, 6.51, 1.95], "O25": [7.14, 1.1, 5.07], "O26": [2.71, 5.65, 10.67], "O27": [1.07, 5.8, 0.58], "O28": [11.13, 7.71, 5.82], "O29": [10.66, 0.18, 4.89], "O30": [2.34, 1.82, 2.39], "O31": [4.39, 5.68, 4.0], "O32": [10.57, 6.44, 10.13], "O33": [2.72, 7.92, 7.86], "O34": [10.15, 0.17, 10.63], "O35": [3.76, 1.35, 0.21], "O36": [8.92, 3.07, 5.81], "O37": [5.31, 3.92, 5.64], "O38": [3.78, 5.61, 7.1], "O39": [8.96, 4.37, 2.26], "O40": [5.44, 11.28, 0.52], "O41": [9.53, -0.34, 1.28], "O42": [0.64, 4.11, 9.96], "O43": [2.88, 8.02, 0.55], "O44": [6.59, 4.36, 3.34], "O45": [10.07, 8.13, 8.19], "O46": [5.7, 10.63, 5.77], "O47": [10.46, 4.79, 0.2], "O48": [4.04, 7.93, 10.1], "O49": [5.84, 2.22, 9.77], "O50": [2.49, 10.02, 9.41], "O51": [0.55, 3.34, 7.46], "O52": [8.44, 6.0, 4.28], "O53": [2.68, 3.6, 5.96], "O54": [6.37, 9.0, 1.28], "O55": [4.45, 3.1, 7.88], "O56": [3.46, 1.0, 4.77], "O57": [0.42, 8.62, 10.13], "O58": [10.0, 2.28, 0.91], "O59": [5.52, 7.82, 3.32], "O60": [1.1, 1.72, 0.12], "O61": [11.25, 7.17, 1.14], "O62": [8.12, 10.59, 4.76], "O63": [6.15, 10.86, 3.13], "O64": [8.51, 7.96, 6.07], "O65": [1.36, 9.08, 2.39], "O66": [5.13, 0.51, 7.88], "O67": [4.7, 9.65, 8.07], "O68": [0.16, 11.23, 9.79], "O69": [-0.16, 0.5, 3.05], "O70": [0.94, 11.39, 4.85], "O71": [10.65, 9.41, 2.6], "O72": [1.41, 6.48, 6.14], "Si73": [6.69, 2.12, 11.11], "Si74": [2.58, 0.16, 5.86], "Si75": [11.22, 7.31, 8.96], "Si76": [-0.22, 8.99, 2.05], "Si77": [2.59, 9.38, 1.37], "Si78": [11.45, 6.03, 0.0], "Si79": [4.05, 4.07, 6.67], "Si80": [5.48, 10.26, 1.8], "Si81": [9.93, 8.48, 6.62], "Si82": [5.12, 0.99, 1.01], "Si83": [1.14, 10.05, 10.3], "Si84": [6.65, 11.24, 4.6], "Si85": [9.39, 3.79, 0.82], "Si86": [8.01, 1.81, 6.27], "Si87": [10.57, 10.74, 1.59], "Si88": [9.61, 0.86, 0.18], "Si89": [4.62, 10.83, 6.95], "Si90": [1.51, 4.69, 11.2], "Si91": [9.32, 11.23, 5.64], "Si92": [5.01, 7.03, 4.63], "Si93": [6.11, 7.49, 1.82], "Si94": [2.91, 6.91, 6.63], "Si95": [7.85, 5.31, 2.94], "Si96": [2.47, 2.16, 0.8], "Si97": [-0.25, 3.35, 8.85], "Si98": [0.13, 0.71, 4.62], "Si99": [1.46, 2.62, 6.36], "Si100": [9.59, 4.33, 6.61], "Si101": [5.17, 4.27, 4.07], "Si102": [5.61, 2.02, 8.21], "Si103": [-0.3, 0.79, 10.53], "Si104": [3.52, 8.88, 8.88], "Si105": [3.64, 1.73, 3.36], "Si106": [3.45, 6.96, 11.27], "Si107": [-0.07, 6.61, 6.78], "Ga108": [7.88, 6.53, 5.71]}}, "gap_in_hse06_ev": 7.48, "gap_in_r2scan_ev": 6.37, "levels": [{"charges": "0/−1", "above_valence_edge_in_hse06_ev": 1.53, "below_conduction_edge_in_hse06_ev": 5.96, "above_valence_edge_in_r2scan_ev": 0.87, "notes_on_hse06": ["Here the spin changes on the atoms beside the Ga, and hardly on the Ga itself."]}, {"charges": "−1/−2", "above_valence_edge_in_hse06_ev": 7.87, "below_conduction_edge_in_hse06_ev": -0.39, "above_valence_edge_in_r2scan_ev": 6.91, "notes_on_hse06": ["Here it lies above the conduction edge, so charge −2 is at best metastable.", "Here a carrier lies mainly on the film's atoms beyond the defect's first neighbours at charge −2, in a trap that the film has anyway or that the defect made."]}], "vertical_levels": [{"from_charge": "0", "to_charge": "−1", "above_valence_edge_in_hse06_ev": 3.21, "below_conduction_edge_in_hse06_ev": 4.28}, {"from_charge": "−1", "to_charge": "0", "above_valence_edge_in_hse06_ev": 0.59, "below_conduction_edge_in_hse06_ev": 6.89}], "states_in_hse06": [{"charge": "0", "unpaired_electrons": 1, "carriers": "on or beside the defect", "lowest_of_the_charges_tried_at_fermi_levels": "below 1.53 eV", "formation_energy_in_r2scan_ev": 5.89, "bonds_of_the_added_Ga": "O at 1.76, O at 1.77, O at 1.78, O at 2.05 Å", "atoms_with_most_spin": [{"atom": "O16", "spin": 0.85, "from_the_added_atom_angstrom": 2.1, "bonds": "Si at 1.70, Ga at 2.05 Å"}], "other_minima": [{"uncorrected_energy_over_this_in_hse06_ev": 0.06, "unpaired_electrons": 1}], "unpaired_electrons_tried_in_either_method": [1], "starts": {"HSE06": 3, "r²SCAN": 9}, "largest_force_ev_per_angstrom": 0.04, "relaxed_positions_of_atoms_that_moved_over_0.15_angstrom": {"O2": [3.5, 7.69, 5.28], "O3": [5.95, 6.89, 5.54], "O4": [5.24, 6.73, 0.59], "O9": [10.73, 5.15, 5.93], "O13": [10.05, 10.17, 6.61], "O16": [8.34, 5.32, 7.05], "O21": [8.16, 3.68, -0.3], "O28": [11.04, 7.78, 5.96], "O31": [4.21, 5.65, 3.92], "O39": [8.83, 4.29, 2.2], "O45": [10.16, 8.28, 8.4], "O57": [0.53, 8.55, 10.25], "O59": [5.3, 7.78, 3.15], "O64": [8.44, 8.08, 6.45], "Si81": [9.9, 8.58, 6.83], "Si92": [4.77, 7.06, 4.49], "Si94": [2.79, 6.96, 6.55], "Si107": [-0.16, 6.69, 6.88], "Ga108": [7.71, 6.69, 5.65]}}, {"charge": "−1", "unpaired_electrons": 0, "lowest_of_the_charges_tried_at_fermi_levels": "above 1.53 eV", "formation_energy_in_r2scan_ev": 6.76, "correction_included_in_hse06_ev": 0.4, "bonds_of_the_added_Ga": "O at 1.80, O at 1.81, O at 1.83, O at 1.84 Å", "unpaired_electrons_tried_in_either_method": [0], "starts": {"HSE06": 1, "r²SCAN": 7}, "largest_force_ev_per_angstrom": 0.017, "relaxed_positions_of_atoms_that_moved_over_0.15_angstrom": {"O2": [3.53, 7.68, 5.3], "O3": [5.99, 6.82, 5.58], "O4": [5.22, 6.75, 0.63], "O16": [8.41, 5.38, 7.09], "O28": [10.98, 7.72, 5.92], "O31": [4.24, 5.66, 3.92], "O45": [10.1, 8.27, 8.33], "O59": [5.33, 7.79, 3.19], "O64": [8.37, 8.2, 6.32], "Si81": [9.84, 8.56, 6.75], "Si92": [4.82, 7.05, 4.54], "Si94": [2.79, 6.95, 6.55], "Ga108": [7.76, 6.57, 5.85]}}, {"charge": "−2", "unpaired_electrons": 1, "carriers": "some trapped elsewhere in the film", "formation_energy_in_r2scan_ev": 13.67, "correction_included_in_hse06_ev": 1.46, "bonds_of_the_added_Ga": "O at 1.80, O at 1.81, O at 1.82, O at 1.84 Å", "atoms_with_most_spin": [{"atom": "Si87", "spin": 0.61, "from_the_added_atom_angstrom": 6.1, "bonds": "O at 1.71, O at 1.72, O at 1.73, O at 1.87 Å"}, {"atom": "O71", "spin": 0.11, "from_the_added_atom_angstrom": 5.1, "bonds": "Si at 1.60, Si at 1.87 Å"}], "other_minima": [{"uncorrected_energy_over_this_in_hse06_ev": 0.82, "unpaired_electrons": 1, "carriers": "on or beside the defect"}, {"uncorrected_energy_over_this_in_hse06_ev": 0.92, "unpaired_electrons": 1, "carriers": "on or beside the defect"}], "unpaired_electrons_tried_in_either_method": [1], "starts": {"HSE06": 3, "r²SCAN": 11}, "largest_force_ev_per_angstrom": 0.006, "relaxed_positions_of_atoms_that_moved_over_0.15_angstrom": {"O1": [6.87, 2.38, 7.34], "O2": [3.47, 7.68, 5.31], "O3": [5.91, 6.8, 5.6], "O5": [3.98, 10.02, 2.04], "O6": [6.43, 2.21, 0.71], "O7": [5.0, 1.08, 2.6], "O8": [8.85, 0.65, 7.01], "O9": [10.73, 5.09, 5.95], "O11": [4.01, 3.25, 3.42], "O13": [9.88, 10.11, 6.9], "O14": [-0.07, 6.61, 8.55], "O16": [8.33, 5.31, 7.14], "O19": [2.85, 3.67, 0.43], "O21": [8.24, 3.79, -0.29], "O22": [11.05, 9.69, 0.73], "O23": [8.34, 1.19, -0.77], "O27": [1.17, 5.65, 0.66], "O28": [10.89, 7.76, 6.1], "O29": [10.82, 0.14, 5.39], "O30": [2.46, 1.66, 2.25], "O31": [4.19, 5.69, 3.88], "O32": [10.66, 6.41, 10.39], "O35": [4.01, 1.34, 0.18], "O37": [5.17, 4.01, 5.61], "O38": [3.56, 5.65, 7.05], "O39": [8.78, 4.28, 2.25], "O40": [5.69, 11.35, 0.6], "O41": [9.41, -0.34, 1.15], "O44": [6.43, 4.36, 3.3], "O45": [9.95, 8.09, 8.51], "O47": [10.57, 4.8, 0.47], "O49": [5.86, 2.37, 9.73], "O52": [8.38, 5.84, 4.36], "O59": [5.29, 7.83, 3.22], "O60": [1.34, 1.65, -0.06], "O61": [11.55, 7.09, 1.41], "O62": [8.2, 10.63, 4.9], "O64": [8.26, 8.11, 6.44], "O65": [1.48, 9.18, 2.43], "O69": [-0.59, 0.33, 3.31], "O71": [10.9, 9.19, 3.05], "O72": [1.19, 6.59, 6.22], "Si73": [6.84, 2.21, 10.98], "Si75": [11.18, 7.27, 9.14], "Si76": [-0.15, 8.97, 2.34], "Si78": [11.59, 6.0, 0.23], "Si81": [9.7, 8.5, 6.95], "Si82": [5.37, 1.06, 1.03], "Si87": [10.09, 10.45, 1.93], "Si91": [9.3, 11.23, 5.93], "Si92": [4.76, 7.06, 4.54], "Si94": [2.73, 6.96, 6.57], "Si96": [2.66, 2.08, 0.7], "Si98": [0.01, 0.58, 4.75], "Si100": [9.52, 4.32, 6.76], "Si101": [5.01, 4.32, 4.03], "Si107": [-0.26, 6.66, 6.93], "Ga108": [7.68, 6.5, 5.9]}}], "notes_on_the_results": {"warnings": ["HSE06 often shares a hole between two O in silica, as at five of our six sites of Al there, where spin resonance finds it on one."]}}